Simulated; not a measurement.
{"formula": "LiInTe2", "space_group": "I-42d", "property": "an insulator's band gap by Slater's half-occupation idea, a semilocal stand-in for GW", "method": {"name": "the DFT-1/2 method, starting from the crystal as relaxed in r²SCAN+rVV10", "program": "VASP 6.6.1; Quantum ESPRESSO 7.5 for the free atoms' tabulated potentials", "run_in": "PBEsol-1/2", "in_general": "Ferreira, Marques and Teles's method (2008) adds to PBEsol the change in an atom's potential on losing half an electron, cut off to give the widest gap. It is self-consistent, without spin–orbit coupling. Against Tran and Blaha's measured gaps (2017), ours average 0.3 eV too wide for 32 semiconductors (at worst 1.0), and too narrow for five wide-gap oxides (0.5), seven wide-gap halides (1.0), and copper(I) oxide and halides (0.9). Quantum ESPRESSO's atomic code gives that change in the potential, and VASP the levels. Our own scripts trim the change, add it to the PAW data, choose the shells and radii, and find the band edges.", "caveats": ["Its base functional and its rule for d shells were kept here partly because the alternatives overshot measured gaps further, and this crystal may have been among those compared."]}, "structure": {"cell": {"a": 6.441, "c": 12.598}, "sites": [["Li", "4a", 0, 0, 0], ["In", "4b", 0, 0, 0.5], ["Te", "8d", 0.2422, 0.25, 0.125]], "relaxed_in": "r²SCAN+rVV10", "starting_structure": "a calculated one from the Materials Project"}, "values": {"band_gap_in_PBEsol-1/2_in_eV": 2.35, "excess_of_the_least_direct_gap_over_the_band_gap_in_PBEsol-1/2_in_eV": 0}, "notes_on_the_results": {"notes": ["Band gap in PBEsol-1/2, by VASP, on the structure that r²SCAN+rVV10 gave: 2.35 eV, direct, at Γ.", "In plain PBEsol, the valence top's projection on the atoms' orbitals is 92% Te p. Half an electron was taken from Te 5p.", "The radius was scanned on a coarser k-mesh, where plain PBEsol gives a gap of 1.43 eV. With Te 5p's potential cut off at 1.81, 2.12 and 2.47 Å, the gap is 2.06, 2.32 and 2.29 eV, so 2.25 Å was taken, at the peak of a curve through those.", "With the correction, the projection is 93% Te p at the valence top, and 45% In s, 34% Te p and 19% Te s at the conduction bottom.", "Band gap in r²SCAN+rVV10 itself, by our DFT code in the ground state: 1.93 eV, direct, at Γ."]}, "run_times": {"this_calculation": ["VASP, PBEsol-1/2 ground state and band-edge search, with the coarser runs that choose the correction (8 atoms, 32 k-points): 96 s on 16 vCPUs (AMD EPYC)."]}}